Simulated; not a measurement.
{"formula": "SmScO3", "space_group": "Pnma", "property": "the electronic and static permittivities, Born charges and optical vibrations at Γ", "method": {"name": "the dielectric response, starting from the crystal as relaxed in B3LYP", "program": "our DFT code", "run_in": "B3LYP", "by_quantity": ["birefringence: B3LYP, of the electrons alone, at long wavelengths; in size", "refractive index: B3LYP, of the electrons alone, at long wavelengths"], "in_general": "Perturbation theory gives the electronic permittivity and, except in most magnets, the Born charges. Where it can't take the ground state's functional, another stands in. Harmonic vibrations give the ions' part. Against measurements, r²SCAN's electronic permittivity was typically 5% off (HSE06's 2%), at worst 31% high or 66% low, and the top frequency 3%. Across 120 crystals, r²SCAN's static permittivity was typically 4% off below 20, and 21% above. Our DFT code gives the electrons' response and force constants. A repeat uses VASP. Our own scripts take slopes where runs give only forces or Berry phases, impose symmetry and sum rules, find the modes, and apply Gonze and Lee's formulas.", "caveats": ["Our DFT code calculated the response to a field and the vibrations at Γ by perturbation theory in B3LYP, for the relaxed crystal. The force constants come from a coarser k-mesh than usual, and are corrected by the change that r²SCAN shows between the two. The field's k-mesh was a little too coarse. So the response is corrected by two thirds of the change that r²SCAN shows from that mesh to a converged one, since HSE06's electronic permittivity changed by about that share in our tests.", "Our PAW files hold the 4f electrons of Sm in the core, as those of a trivalent ion, so its 4f moments and levels are left out unless a method treats that shell by name."]}, "structure": {"cell": {"a": 5.808, "b": 8.047, "c": 5.552}, "sites": [["Sm", "4c", 0.0587, 0.25, 0.4824], ["Sc", "4a", 0, 0, 0], ["O", "4c", 0.4527, 0.25, 0.6175], ["O", "8d", 0.198, 0.5618, 0.6965]], "relaxed_in": "B3LYP", "starting_structure": "a measured one from the Crystallography Open Database"}, "values": {"electronic_permittivity": 4.19, "static_permittivity": 24.9, "refractive_index": 2.047, "birefringence": 0.052, "lowest_optical_vibration_at_Γ_in_cm⁻¹": 85, "highest_vibration_at_Γ_without_the_longitudinal_shift_in_cm⁻¹": 656, "highest_vibration_at_Γ_with_the_longitudinal_shift_in_cm⁻¹": 667}, "notes_on_the_results": {"notes": ["Our DFT code calculated the response to a field and the vibrations at Γ by perturbation theory in B3LYP, for the relaxed crystal. The force constants come from a coarser k-mesh than usual, and are corrected by the change that r²SCAN shows between the two. The field's k-mesh was a little too coarse. So the response is corrected by two thirds of the change that r²SCAN shows from that mesh to a converged one, since HSE06's electronic permittivity changed by about that share in our tests. Uncorrected, its mean is 4.17.", "Electronic permittivity ε∞, with the ions held: 4.24 along a, 4.06 along b and 4.27 along c, with a mean of 4.19. Well below the gap and above the vibrations, the mean gives a refractive index of 2.047, and the birefringence is 0.052.", "Born charges in e, as means over directions: Sm +3.87 (principal values +3.55, +3.85 and +4.21), Sc +3.92, O1 −2.61 (principal values −3.00, −2.86 and −1.96), O2 −2.59 (principal values −3.21, −2.44 and −2.13).", "Static permittivity, with the ions free and the cell held: 21.6 along a, 28.0 along b and 25.1 along c, with a mean of 24.9. Of the 20.7 that the ions add to the mean, 4.77 comes from the vibration at 128 cm⁻¹ (kinetic energy 68% O, 21% Sm and 11% Sc), 3.48 from that at 167 cm⁻¹ (54% O, 30% Sm and 16% Sc) and 2.00 from that at 193 cm⁻¹ (42% O, 34% Sm and 24% Sc). The lowest vibration that adds 0.1 or more is at 101 cm⁻¹ (82% Sm and 13% Sc), and adds 0.22. The polar vibrations' mean frequency, weighted by what each adds and taken over inverse squares, is 184 cm⁻¹.", "Optical vibrations at Γ, without the longitudinal shift, run from 85 to 656 cm⁻¹, and number 57. The lowest one's kinetic energy is 79% Sm and 15% O, and the highest one's 100% O. With the field that a long polar wave brings, the highest frequency in any direction is 667 cm⁻¹, and that vibration's kinetic energy is 76% O and 20% Sc."]}, "run_times": {"this_calculation": ["Our DFT code, B3LYP DFPT Γ-point phonons with their ground state (20 atoms, 18 k-points): 13 min on 16 vCPUs (AMD EPYC).", "Our DFT code, r²SCAN DFPT Γ-point phonons with their ground state, 2 runs (20 atoms): 2.4 min (36 k-points) and 2.6 min (18 k-points) on 16 vCPUs.", "Our DFT code, B3LYP single point (20 atoms, 12 k-points): 45 s on 16 vCPUs (Intel Xeon).", "Our DFT code, B3LYP DFPT permittivity and Born charges with their ground state (20 atoms, 12 k-points): 11 min on 16 vCPUs (AMD EPYC).", "Our DFT code, r²SCAN DFPT permittivity and Born charges with their ground state (20 atoms, 12 k-points): 58 s on 4 vCPUs (AMD EPYC).", "Our DFT code, r²SCAN DFPT permittivity and Born charges with their ground state (20 atoms, 36 k-points, 144-point k-mesh for the field's response in a reduced basis): 3.8 min on 16 vCPUs (AMD EPYC).", "Together these used 9.0 vCPU-hours."]}}